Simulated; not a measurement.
{"formula": "Sr2Rh4InGe3", "space_group": "P-4m2", "property": "orbital make-up of the electronic states", "method": {"name": "r²SCAN, with Löwdin's projections of the states", "program": "our DFT code", "known_error": "In our tests on 61 crystals, our DFT code and VASP agreed within 0.05 eV on a centre and 1 point on a share nine times in ten, but another choice of orbitals often changes a share by 10 to 60% of itself, and typically moves a centre by 0.1 eV, or by 0.3 for an early metal's d and 0.7 for a metal's p."}, "notes": ["Our DFT code projects the states on free atoms' orbitals, made orthogonal by Löwdin's method, and our own script averages over energy, so counts and shares are approximate.", "A shell's centre is the mean energy of the middle 80% of its filled states, over all its element's atoms, and its marks are the means around their 10% and 90% points. Its count includes its share of the bonds, so a formally empty shell has one too.", "Energies are from the Fermi level, and states are counted down to −12 eV, or −17 for In 5s, In 5p, Ge 4s and Ge 4p. A shell may have gaps between its marks, so its centre is a mean and needn't be a level. Weight in a distant band can pull a mark far out, and the centre too.", "Densities of states are of both spins, and are converged to about 5%, except beside narrow peaks and in dips. Those at the Fermi level are averaged over about 0.1 eV, so beside a steep edge they take in its tail.", "The rest of the states lies in shells that aren't named, such as most elements' outer s, or in no orbital, as between the atoms. Most metals' empty p shells aren't projected on, so their neighbours' counts and shares take in part of that weight.", "The empty d shell of Sr is projected on for the shares, and not for the counts.", "The d shell of Sr is wide enough to take in part of the neighbours' states, so its weight at the Fermi level can be too high.", "These states are calculated without spin–orbit coupling, which would split In 5p."], "values": {"filled_shells": {"Rh 4d": {"electrons_per_atom": 8.5, "centre_eV": -2.6, "lower_mark_eV": -4.4, "upper_mark_eV": -1.3}, "In 5s": {"electrons_per_atom": 1.2, "centre_eV": -6.0, "lower_mark_eV": -8.6, "upper_mark_eV": -1.8}, "In 5p": {"electrons_per_atom": 2.0, "centre_eV": -3.43, "lower_mark_eV": -8.6, "upper_mark_eV": -0.6}, "Ge 4s": {"electrons_per_atom": 1.5, "centre_eV": -9.14, "lower_mark_eV": -10.0, "upper_mark_eV": -4.4}, "Ge 4p": {"electrons_per_atom": 2.9, "centre_eV": -3.43, "lower_mark_eV": -5.2, "upper_mark_eV": -0.8}}, "states_at_the_fermi_level_per_eV_per_atom": 0.46, "mean_states_per_eV_per_atom_in_ranges_from_the_fermi_level": {"−1.5 to 0 eV": 0.47, "−0.3 to 0 eV": 0.42, "0 to 0.3 eV": 0.47, "0 to 1.5 eV": 0.52}, "shares_at_the_fermi_level_percent": {"Rh 4d": 40, "Ge 4p": 25, "Sr 4d": 15, "In 5p": 9, "Ge 4s": 3, "In 5s": 2, "the rest": 7}, "states_at_the_fermi_level_per_eV_per_atom_of_its_element": {"Sr 4d": 0.33, "Rh 4d": 0.46, "In 5s": 0.073, "In 5p": 0.4, "Ge 4s": 0.049, "Ge 4p": 0.38}}, "structure": {"cell": {"a": 4.311, "c": 10.455}, "sites": [["Sr", "2g", 0, 0.5, 0.2439], ["Rh", "1a", 0, 0, 0], ["Rh", "1b", 0.5, 0.5, 0], ["Rh", "2g", 0, 0.5, 0.6425], ["In", "1c", 0.5, 0.5, 0.5], ["Ge", "1d", 0, 0, 0.5], ["Ge", "2g", 0, 0.5, 0.8807]], "relaxed_in": "r²SCAN", "starting_structure": "a calculated one from the Alexandria database"}, "ground_state": {"method": "r²SCAN", "program": "our DFT code", "energy_above_hull_meV_per_atom": 69, "magnetic_order": "none"}, "notes_on_the_results": {"notes": ["Within 1.5 eV of the Fermi level the density of states, per eV and atom and averaged over about 0.1 eV, is highest (0.75) at the lower end of that range. Within 1.5 eV of the Fermi level it is lowest (0.36) at −0.35 eV."]}, "run_times": {"this_property": ["Our DFT code, r²SCAN single point with density of states, 2 runs (10 atoms, 256 k-points, 1,575-point k-mesh for the density of states): 32 to 35 s each on 16 vCPUs (AMD EPYC).", "Of these, the runs added for the analysis of the shells (methods run: r²SCAN) used 9.3 vCPU-minutes.", "Of these, the runs added for the analysis of the Fermi level (methods run: r²SCAN) used 8.5 vCPU-minutes.", "A calculation may also rest on runs that weren't added for it."]}}